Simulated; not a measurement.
{"formula": "MgPd3Au12", "space_group": "P4/mmm", "property": "relaxed structure and formation energy", "method": {"name": "r²SCAN", "program": "dft", "known_error": "On alloys and other crystals with few anions or none in our tests, it missed measured formation enthalpies by 0.05 eV per atom and volumes by 1.5% on average. Its competing phases and elements may have used any of our builds. Put on one zero, their energies agreed within 0.13 meV per atom in nine of ten, but about one magnetic run in fifty ended in another state."}, "notes": ["A learned potential took the relaxation's first steps, and DFT finished it. No distortion of lower symmetry was looked for, except any that an order of spins or orbitals brings, so the crystal may be unstable against one.", "The values with spin–orbit coupling rest on a further run, with no atom moved. All the others leave it out.", "The hull is built from a list of measured and predicted phases of these elements, in the same method. Most of those were relaxed by a learned potential and then loosely by DFT, which in a few left the potential's cell as it was.", "In our tests the cohesive energies of 22 transition metals missed by 0.4 eV per atom on average, and a compound carries its elements' errors in proportion.", "The states at the Fermi level are averaged over about 0.1 eV.", "A label such as Pd1 counts that element's sites, in the structure's order.", "The formation energy is relative to hcp Mg, fcc Pd (ferromagnetic in r²SCAN, unlike the real metal; the moments lower that metal by about 10 meV per Pd atom) and fcc Au.", "Our list of phases has no other structure of this formula, so none was compared."], "values": {"formation_energy_eV_per_atom": -0.168, "energy_above_hull_meV_per_atom": 16, "cohesive_energy_eV_per_atom": 3.61, "band_gap_eV": 0.0, "states_at_fermi_level_per_eV_per_atom": 0.32, "unenhanced_sommerfeld_coefficient_mJ_per_K2_per_mol_of_atoms": 0.74, "density_g_per_cm3": 16.59, "volume_Å3_per_atom": 16.94, "magnetic_order": "none", "formation_energy_with_spin_orbit_eV_per_atom": -0.174, "band_gap_with_spin_orbit_eV": 0.0, "states_at_fermi_level_with_spin_orbit_per_eV_per_atom": 0.33, "dimensions_of_bonding": 3, "is_polar": false, "nearest_neighbours_Å": {"Au–Au": 2.87, "Pd–Au": 2.87, "Mg–Au": 2.89}, "neighbours": {"Mg": "12 Au at 2.89 Å [cuboctahedron]", "Pd1 and Pd2": "12 Au at 2.87 to 2.89 Å [cuboctahedron]", "Au1": "4 Mg at 2.89 Å and 8 Au at 2.89 Å [cuboctahedron]", "Au2, Au3 and Au5": "8 Au at 2.87 to 2.89 Å and 4 Pd at 2.87 to 2.89 Å [cuboctahedron]", "Au4": "8 Au (2 at 2.88 and 6 at 2.89 Å), 2 Pd at 2.89 Å and 2 Mg at 2.89 Å [cuboctahedron]"}, "lowest_mixture_of_other_formulas": [{"formula": "MgPd2Au5", "space_group": "Pbam", "share_of_atoms": 0.5, "formation_energy_eV_per_atom": -0.318, "structure_is_from": "OQMD"}, {"formula": "PdAu8", "space_group": "I4/mmm", "share_of_atoms": 0.375, "formation_energy_eV_per_atom": -0.044, "structure_is_from": "OQMD"}, {"formula": "PdAu5", "space_group": "Cmmm", "share_of_atoms": 0.125, "formation_energy_eV_per_atom": -0.064, "structure_is_from": "Alexandria"}], "energy_above_that_mixture_meV_per_atom": 16}, "structure": {"cell": {"a": 4.085, "c": 16.238}, "sites": [["Mg", "1a", 0, 0, 0], ["Pd", "1b", 0, 0, 0.5], ["Pd", "2g", 0, 0, 0.2514], ["Au", "1c", 0.5, 0.5, 0], ["Au", "1d", 0.5, 0.5, 0.5], ["Au", "2h", 0.5, 0.5, 0.2511], ["Au", "4i", 0, 0.5, 0.1259], ["Au", "4i", 0, 0.5, 0.3757]], "relaxed_in": "r²SCAN", "before_relaxation": {"source": "a calculated one from the Alexandria database", "space_group": "P4/mmm", "cell": {"a": 4.158, "c": 16.126}, "sites": [["Mg", "1a", 0, 0, 0], ["Pd", "1b", 0, 0, 0.5], ["Pd", "2g", 0, 0, 0.2511], ["Au", "1c", 0.5, 0.5, 0], ["Au", "1d", 0.5, 0.5, 0.5], ["Au", "2h", 0.5, 0.5, 0.251], ["Au", "4i", 0, 0.5, 0.1257], ["Au", "4i", 0, 0.5, 0.3754]]}}, "notes_on_the_results": {"notes": ["The relaxed crystal is itself among the listed phases, one from Alexandria.", "No lower state came from starting with parallel or opposed spins."]}, "run_times": {"relaxation_and_ground_state": ["The learned potential PET-MAD, first guess at the structure, which DFT may not use (16 atoms): 15 s on 4 vCPUs (AMD EPYC).", "r²SCAN single point, 6 runs (16 atoms): from 21 s (144 k-points, light settings) to 61 s (144 k-points, spin-polarised, light settings) on 4 vCPUs (Intel Xeon), summing to 4.5 min.", "r²SCAN single point, 5 runs: from 15 s to 24 s (both of those: 32 atoms, 72 k-points, spin-polarised, light settings) on 16 vCPUs, summing to 1.8 min.", "r²SCAN relaxation (16 atoms, 243 k-points, 6 steps): 22 s on 16 vCPUs (Intel Xeon).", "r²SCAN single point with band energies (16 atoms, 196 k-points, bands at 103 k-points): 12 s on 16 vCPUs (AMD EPYC).", "r²SCAN single point with density of states (16 atoms, 98 k-points, 784-point k-mesh for the density of states): 11 s on 16 vCPUs (AMD EPYC).", "r²SCAN+SOC single point with density of states (16 atoms, 98 k-points, 784-point k-mesh for the density of states): 3.2 min on 16 vCPUs (Intel Xeon).", "Together these used 1.9 vCPU-hours."]}}